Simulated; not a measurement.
{"formula": "NiS", "space_group": "R3m", "property": "surface energy and work function", "of": {"face": "(1 0 -1 1)", "terminations": ["S, with Ni at 0.37 Å beneath it as cut", "2 S, with 2 Ni at 0.81 Å beneath it as cut"]}, "method": {"name": "r²SCAN on a slab", "program": "dft", "known_error": "In our r²SCAN tests on four faces of Fe and Ni, work functions were 0.25 to 1.0 eV too low, and Fe's mean surface energy matched measurement; other magnets' are untested."}, "notes": ["The slab was started in the crystal's magnetic order, and no other was tried at the face.", "The surface stress is rough: in our test on one face of a metal, it went from 0.8 to 1.9 N/m with the mesh and the thickness.", "The moments are sizes, for each element's outermost atoms, however deep those lie. Each is within a sphere whose radius is about 0.4 of its atom's shortest bond, so a change in that bond at the face changes the value by that alone.", "The cut breaks 21.2 Ni–S (2.26 to 2.36 Å) bonds per nm², for the two new faces together.", "The slab's two sides differ, so its energy and stress are their means, and any pair of numbers is in the order of the terminations.", "The slab is bare and stoichiometric. A learned potential (PET-OMat) chose its cut and starting positions, from which r²SCAN relaxed it, with its middle held. A reconstruction may have been missed, and no other thickness was tried.", "The remaining notes are on the crystal's structure and ground state.", "A real form can lie above another if it is made at high pressure or temperature. DFT can also misrank two forms, as r²SCAN puts rutile above anatase, and hcp Co above bcc.", "Without a U, r²SCAN can turn an insulating sulfide or selenide with moments into a metal, as r²SCAN did GaV₄S₈ in our tests, though most such metals had no gap in HSE06 either."], "caution": "The crystal's structure or ground state is in some doubt; see the notes after the results.", "values": {"mean_surface_energy_J_per_m2": 0.71, "work_function_eV": [5.13, 5.62], "mean_tensile_surface_stress_averaged_over_directions_N_per_m": 0.7, "outer_atoms_move_out_from_slab_middle_A": [{"S": 0.0}, {"S": -0.08}], "moment_within_spheres_of_topmost_atoms_μB": [{"Ni": 0.73}, {"Ni": 0.01}], "their_moment_within_spheres_in_the_crystal_μB": [{"Ni": 0.57}, {"Ni": 0.57}]}, "structure": {"cell": {"a": 9.562, "c": 3.153}, "sites": [["Ni", "9b", 0.0874, 0.9126, 0], ["S", "9b", 0.2213, 0.7787, 0.1419]], "relaxed_in": "r²SCAN", "starting_structure": "a measured one from the Crystallography Open Database", "slab": {"atoms": 48, "thickness_A": 11.8, "surface_cell": {"a": 5.91, "b": 9.56, "gamma": 90.0}}}, "ground_state": {"method": "r²SCAN", "program": "dft", "energy_above_hull_meV_per_atom": 32, "magnetic_order": "antiferromagnetic"}, "notes_on_the_results": {"notes": ["The remaining notes are on the crystal's structure and ground state.", "The crystal lies 32 meV per atom above another structure of this formula, a measured one (COD 9009240) in space group P6_3/mmc.", "DFT often gives a metal weak moments that the real one lacks, so this one's may not be real."]}, "run_times": {"this_property": ["The learned potential PET-OMat, first guess at the structure, which DFT may not use (12 atoms): 14 s on 4 vCPUs (AMD EPYC).", "The learned potential PET-OMat, screening and relaxations of candidate slabs, 3 runs (at most 96 atoms): from 84 s (1 face) to 4.5 min (12 faces) on 16 vCPUs (AMD EPYC), summing to 8.0 min.", "r²SCAN relaxation in a fixed cell, 4 runs (spin-polarised, cell with vacuum): from 2.7 min (36 atoms, 42 k-points, 7 steps) to 6.6 min (36 atoms, 49 k-points, 7 steps) on 16 vCPUs (AMD EPYC), summing to 17 min.", "r²SCAN single point, 6 runs (spin-polarised): from 97 s (12 atoms, 1,300 k-points) to 6.7 min (36 atoms, 100 k-points, cell with vacuum) on 16 vCPUs (AMD EPYC), summing to 20 min.", "Together these used 12 vCPU-hours.", "These runs were for 3 cuts of its faces together."]}}